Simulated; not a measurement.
{"material": "amorphous Al₀.₉Ta₀.₁O₁.₆ on GaN", "family": "amorphous insulators on GaN and silicon carbide", "design": {"channel": "GaN", "host": "Al", "guest": "Ta", "share": 0.1, "nitrogen": 0}, "what": "one periodic stack of amorphous Al₀.₉Ta₀.₁O₁.₆ and GaN(0001), with two interfaces", "formula": "Al43Ga120Ta5H18N120O86", "method": "Quenched from the melt with the learned potential PET-MAD, and partly relaxed in r²SCAN with the channel's inner planes held. The barriers use this stack's line-up, HSE06 edges for the channel, and dielectric-dependent PBE0 edges for the vibrating glass. The channel is two mirrored halves, whose backs are capped with hydrogen and face each other across a gap.", "check_against_measurements": {"summary": "Barriers for holes were compared with 18 photoemission values from three groups, mostly of simple oxides on GaN. A change of insulator within one group's values was 0.63 eV off, against 1.03 eV for predicting no change, but among the metal oxides alone it was hardly better than predicting no change. Barriers for electrons failed the same check (1.6 eV off, no better than no change), and oxynitrides, the interface's own dipole and the other properties are unchecked.", "properties": {"barrier for holes": {"bar": "missed, with an error in a change of 0.63 eV, where 0.5 was allowed and predicting no change gives 1.03", "least_change_taken_as_resolved": "0.65 eV"}}, "failed": {"barrier for electrons": "an error in a change of 1.63 eV, against a bar of 0.50 and 1.60 for predicting no change"}}, "known_limit": "Against 12 measured cases on GaN and SiC, ten of this method's conduction edges were within about 0.8 eV, as often high as low. MgO's was about 3 eV too low, and that of an oxide of Al and Ti 1.5 eV too high. So a change in the barrier for electrons between insulators was no better than predicting none.", "caveats": ["By our own rule, a cell is partly crystallised if its cations' strongest Bragg peak is over half a perfect crystal's. Glassy ones have 0.15 to 0.4 of it, and some lie between.", "The hybrid's gaps of these glasses can miss those of real films by about 2 eV either way. Silica's is 9.9 eV against a measured 8.9 (Afanas'ev and Stesmans, 2000), and MgO's barriers on GaN are 2.3 eV for holes and 0.1 for electrons, against a measured 1.2 and 2.8 (Supardan and colleagues, 2019)."], "against_photoemission": "This very pair wasn't compared. In the check's Al₂O₃ on GaN, the insulator's conduction edge over the channel's valence edge is 0.13 eV above the median of 3 series of measurements (whose values span 0.8 eV), and the barrier for holes is within 0.1 eV of the median of 2 series of measurements (whose values span 0.8 eV). This design may miss by another amount.", "quench_ps": 13.8, "partly_crystallised": false, "strongest_bragg_peak_of_the_cations": 0.206, "barriers_ev": {"electrons": 2.147, "holes": 1.852}, "r2scan_gap_at_one_k_point_ev": 1.95, "largest_force_left_ev_angstrom": 0.08, "structure_from_learned_potential": {"lattice_angstrom": [[9.567, 5.524, 0.0], [-9.567, 5.524, 0.0], [0.0, 0.0, 45.465]], "sites_fractional": [["Ga", 0.0064, 0.5044, 0.6189], ["Ga", 0.1641, 0.8318, 0.618], ["Ga", 0.9943, 0.9966, 0.6174], ["Ga", 0.1664, 0.3376, 0.6162], ["Ga", 0.3329, 0.6669, 0.6165], ["Ga", 0.3351, 0.1615, 0.6167], ["Ga", 0.4935, 0.4964, 0.6157], ["Ga", 0.6654, 0.8324, 0.6133], ["Ga", 0.5, 0.9978, 0.619], ["Ga", 0.6644, 0.3305, 0.6186], ["Ga", 0.8273, 0.6623, 0.6158], ["Ga", 0.8396, 0.1662, 0.6171], ["N", 0.1681, 0.6695, 0.6027], ["N", 0.3331, 0.9954, 0.603], ["N", 0.1658, 0.1652, 0.6051], ["N", 0.3322, 0.5011, 0.6017], ["N", 0.4989, 0.8335, 0.6024], ["N", 0.4989, 0.3299, 0.6028], ["N", 0.6614, 0.6618, 0.6017], ["N", 0.833, 0.9971, 0.6013], ["N", 0.6688, 0.1664, 0.6049], ["N", 0.8333, 0.4968, 0.605], ["N", 0.9959, 0.8295, 0.6028], ["N", 0.0015, 0.3387, 0.6025], ["Ga", 0.1667, 0.6672, 0.5602], ["Ga", 0.3334, 0.9986, 0.5603], ["Ga", 0.1665, 0.1663, 0.5607], ["Ga", 0.3334, 0.5006, 0.5594], ["Ga", 0.4992, 0.8336, 0.5597], ["Ga", 0.5001, 0.3327, 0.56], ["Ga", 0.666, 0.6658, 0.5592], ["Ga", 0.834, 0.0001, 0.5592], ["Ga", 0.6668, 0.1664, 0.561], ["Ga", 0.8337, 0.4991, 0.5608], ["Ga", 0.9999, 0.8329, 0.5601], ["Ga", 0.0002, 0.3346, 0.5601], ["N", 0.0, 0.5, 0.5459], ["N", 0.1667, 0.8333, 0.5459], ["N", 0.0, 0.0, 0.5459], ["N", 0.1667, 0.3333, 0.5459], ["N", 0.3333, 0.6667, 0.5459], ["N", 0.3333, 0.1667, 0.5459], ["N", 0.5, 0.5, 0.5459], ["N", 0.6667, 0.8333, 0.5459], ["N", 0.5, 0.0, 0.5459], ["N", 0.6667, 0.3333, 0.5459], ["N", 0.8333, 0.6667, 0.5459], ["N", 0.8333, 0.1667, 0.5459], ["Ga", 0.0, 0.5, 0.5029], ["Ga", 0.1667, 0.8333, 0.5029], ["Ga", 0.0, 0.0, 0.5029], ["Ga", 0.1667, 0.3333, 0.5029], ["Ga", 0.3333, 0.6667, 0.5029], ["Ga", 0.3333, 0.1667, 0.5029], ["Ga", 0.5, 0.5, 0.5029], ["Ga", 0.6667, 0.8333, 0.5029], ["Ga", 0.5, 0.0, 0.5029], ["Ga", 0.6667, 0.3333, 0.5029], ["Ga", 0.8333, 0.6667, 0.5029], ["Ga", 0.8333, 0.1667, 0.5029], ["N", 0.1667, 0.6667, 0.4888], ["N", 0.3333, 1.0, 0.4888], ["N", 0.1667, 0.1667, 0.4888], ["N", 0.3333, 0.5, 0.4888], ["N", 0.5, 0.8333, 0.4888], ["N", 0.5, 0.3333, 0.4888], ["N", 0.6667, 0.6667, 0.4888], ["N", 0.8333, 1.0, 0.4888], ["N", 0.6667, 0.1667, 0.4888], ["N", 0.8333, 0.5, 0.4888], ["N", 0.0, 0.8333, 0.4888], ["N", 1.0, 0.3333, 0.4888], ["Ga", 0.1667, 0.6667, 0.4457], ["Ga", 0.3333, 1.0, 0.4457], ["Ga", 0.1667, 0.1667, 0.4457], ["Ga", 0.3333, 0.5, 0.4457], ["Ga", 0.5, 0.8333, 0.4457], ["Ga", 0.5, 0.3333, 0.4457], ["Ga", 0.6667, 0.6667, 0.4457], ["Ga", 0.8333, 1.0, 0.4457], ["Ga", 0.6667, 0.1667, 0.4457], ["Ga", 0.8333, 0.5, 0.4457], ["Ga", 0.0, 0.8333, 0.4457], ["Ga", 1.0, 0.3333, 0.4457], ["N", 0.0, 0.5, 0.4317], ["N", 0.1667, 0.8333, 0.4317], ["N", 0.0, 0.0, 0.4317], ["N", 0.1667, 0.3333, 0.4317], ["N", 0.3333, 0.6667, 0.4317], ["N", 0.3333, 0.1667, 0.4317], ["N", 0.5, 0.5, 0.4317], ["N", 0.6667, 0.8333, 0.4317], ["N", 0.5, 0.0, 0.4317], ["N", 0.6667, 0.3333, 0.4317], ["N", 0.8333, 0.6667, 0.4317], ["N", 0.8333, 0.1667, 0.4317], ["Ga", 0.0, 0.5, 0.3886], ["Ga", 0.1667, 0.8333, 0.3886], ["Ga", 0.0, 0.0, 0.3886], ["Ga", 0.1667, 0.3333, 0.3886], ["Ga", 0.3333, 0.6667, 0.3886], ["Ga", 0.3333, 0.1667, 0.3886], ["Ga", 0.5, 0.5, 0.3886], ["Ga", 0.6667, 0.8333, 0.3886], ["Ga", 0.5, 0.0, 0.3886], ["Ga", 0.6667, 0.3333, 0.3886], ["Ga", 0.8333, 0.6667, 0.3886], ["Ga", 0.8333, 0.1667, 0.3886], ["N", 0.1667, 0.6667, 0.3745], ["N", 0.3333, 1.0, 0.3745], ["N", 0.1667, 0.1667, 0.3745], ["N", 0.3333, 0.5, 0.3745], ["N", 0.5, 0.8333, 0.3745], ["N", 0.5, 0.3333, 0.3745], ["N", 0.6667, 0.6667, 0.3745], ["N", 0.8333, 1.0, 0.3745], ["N", 0.6667, 0.1667, 0.3745], ["N", 0.8333, 0.5, 0.3745], ["N", 0.0, 0.8333, 0.3745], ["N", 1.0, 0.3333, 0.3745], ["H", 0.3333, 1.0, 0.3521], ["H", 0.1667, 0.1667, 0.3521], ["H", 0.3333, 0.5, 0.3521], ["H", 0.5, 0.8333, 0.3521], ["H", 0.6667, 0.6667, 0.3521], ["H", 0.6667, 0.1667, 0.3521], ["H", 0.8333, 0.5, 0.3521], ["H", 0.0, 0.8333, 0.3521], ["H", 1.0, 0.3333, 0.3521], ["Ga", 0.0025, 0.5066, 0.0026], ["Ga", 0.1676, 0.843, 0.999], ["Ga", 0.0013, 0.006, 0.0006], ["Ga", 0.1649, 0.3393, 0.9982], ["Ga", 0.329, 0.6687, 0.9994], ["Ga", 0.3411, 0.1741, 0.9998], ["Ga", 0.5084, 0.5068, 0.9999], ["Ga", 0.664, 0.8345, 0.0012], ["Ga", 0.4973, 0.0021, 0.0017], ["Ga", 0.6693, 0.3385, 0.0008], ["Ga", 0.8364, 0.6775, 0.9982], ["Ga", 0.8333, 0.1717, 0.0012], ["N", 0.1701, 0.6774, 0.0146], ["N", 0.3346, 0.0061, 0.0152], ["N", 0.1713, 0.1741, 0.0127], ["N", 0.3358, 0.5038, 0.0121], ["N", 0.4968, 0.8343, 0.0144], ["N", 0.5039, 0.34, 0.0149], ["N", 0.6703, 0.6729, 0.0149], ["N", 0.8309, 0.003, 0.0141], ["N", 0.6656, 0.1687, 0.0143], ["N", 0.8344, 0.509, 0.0136], ["N", 0.0009, 0.8397, 0.0142], ["N", 0.9998, 0.3367, 0.0154], ["Ga", 0.1681, 0.6692, 0.0572], ["Ga", 0.3329, 0.0004, 0.0573], ["Ga", 0.1678, 0.168, 0.0563], ["Ga", 0.3337, 0.5003, 0.0562], ["Ga", 0.4993, 0.833, 0.0572], ["Ga", 0.5003, 0.334, 0.0573], ["Ga", 0.6677, 0.6672, 0.0572], ["Ga", 0.8329, 0.0001, 0.0571], ["Ga", 0.6665, 0.1668, 0.0573], ["Ga", 0.8333, 0.5019, 0.0568], ["Ga", 0.0001, 0.8336, 0.0568], ["Ga", 0.0004, 0.3335, 0.0576], ["N", 0.0, 0.5, 0.0712], ["N", 0.1667, 0.8333, 0.0712], ["N", 0.0, 0.0, 0.0712], ["N", 0.1667, 0.3333, 0.0712], ["N", 0.3333, 0.6667, 0.0712], ["N", 0.3333, 0.1667, 0.0712], ["N", 0.5, 0.5, 0.0712], ["N", 0.6667, 0.8333, 0.0712], ["N", 0.5, 0.0, 0.0712], ["N", 0.6667, 0.3333, 0.0712], ["N", 0.8333, 0.6667, 0.0712], ["N", 0.8333, 0.1667, 0.0712], ["Ga", 0.0, 0.5, 0.1142], ["Ga", 0.1667, 0.8333, 0.1142], ["Ga", 0.0, 0.0, 0.1142], ["Ga", 0.1667, 0.3333, 0.1142], ["Ga", 0.3333, 0.6667, 0.1142], ["Ga", 0.3333, 0.1667, 0.1142], ["Ga", 0.5, 0.5, 0.1142], ["Ga", 0.6667, 0.8333, 0.1142], ["Ga", 0.5, 0.0, 0.1142], ["Ga", 0.6667, 0.3333, 0.1142], ["Ga", 0.8333, 0.6667, 0.1142], ["Ga", 0.8333, 0.1667, 0.1142], ["N", 0.1667, 0.6667, 0.1283], ["N", 0.3333, 1.0, 0.1283], ["N", 0.1667, 0.1667, 0.1283], ["N", 0.3333, 0.5, 0.1283], ["N", 0.5, 0.8333, 0.1283], ["N", 0.5, 0.3333, 0.1283], ["N", 0.6667, 0.6667, 0.1283], ["N", 0.8333, 1.0, 0.1283], ["N", 0.6667, 0.1667, 0.1283], ["N", 0.8333, 0.5, 0.1283], ["N", 0.0, 0.8333, 0.1283], ["N", 1.0, 0.3333, 0.1283], ["Ga", 0.1667, 0.6667, 0.1714], ["Ga", 0.3333, 1.0, 0.1714], ["Ga", 0.1667, 0.1667, 0.1714], ["Ga", 0.3333, 0.5, 0.1714], ["Ga", 0.5, 0.8333, 0.1714], ["Ga", 0.5, 0.3333, 0.1714], ["Ga", 0.6667, 0.6667, 0.1714], ["Ga", 0.8333, 1.0, 0.1714], ["Ga", 0.6667, 0.1667, 0.1714], ["Ga", 0.8333, 0.5, 0.1714], ["Ga", 0.0, 0.8333, 0.1714], ["Ga", 1.0, 0.3333, 0.1714], ["N", 0.0, 0.5, 0.1855], ["N", 0.1667, 0.8333, 0.1855], ["N", 0.0, 0.0, 0.1855], ["N", 0.1667, 0.3333, 0.1855], ["N", 0.3333, 0.6667, 0.1855], ["N", 0.3333, 0.1667, 0.1855], ["N", 0.5, 0.5, 0.1855], ["N", 0.6667, 0.8333, 0.1855], ["N", 0.5, 0.0, 0.1855], ["N", 0.6667, 0.3333, 0.1855], ["N", 0.8333, 0.6667, 0.1855], ["N", 0.8333, 0.1667, 0.1855], ["Ga", 0.0, 0.5, 0.2285], ["Ga", 0.1667, 0.8333, 0.2285], ["Ga", 0.0, 0.0, 0.2285], ["Ga", 0.1667, 0.3333, 0.2285], ["Ga", 0.3333, 0.6667, 0.2285], ["Ga", 0.3333, 0.1667, 0.2285], ["Ga", 0.5, 0.5, 0.2285], ["Ga", 0.6667, 0.8333, 0.2285], ["Ga", 0.5, 0.0, 0.2285], ["Ga", 0.6667, 0.3333, 0.2285], ["Ga", 0.8333, 0.6667, 0.2285], ["Ga", 0.8333, 0.1667, 0.2285], ["N", 0.1667, 0.6667, 0.2426], ["N", 0.3333, 1.0, 0.2426], ["N", 0.1667, 0.1667, 0.2426], ["N", 0.3333, 0.5, 0.2426], ["N", 0.5, 0.8333, 0.2426], ["N", 0.5, 0.3333, 0.2426], ["N", 0.6667, 0.6667, 0.2426], ["N", 0.8333, 1.0, 0.2426], ["N", 0.6667, 0.1667, 0.2426], ["N", 0.8333, 0.5, 0.2426], ["N", 0.0, 0.8333, 0.2426], ["N", 1.0, 0.3333, 0.2426], ["H", 0.3333, 1.0, 0.265], ["H", 0.1667, 0.1667, 0.265], ["H", 0.3333, 0.5, 0.265], ["H", 0.5, 0.8333, 0.265], ["H", 0.6667, 0.6667, 0.265], ["H", 0.6667, 0.1667, 0.265], ["H", 0.8333, 0.5, 0.265], ["H", 0.0, 0.8333, 0.265], ["H", 1.0, 0.3333, 0.265], ["O", 0.6926, 0.465, 0.913], ["O", 0.8618, 0.3217, 0.8584], ["O", 0.4239, 0.4341, 0.8603], ["O", 0.84, 0.7321, 0.9588], ["Al", 0.977, 0.7136, 0.7775], ["Al", 0.5902, 0.9405, 0.836], ["Al", 0.9933, 0.1821, 0.9444], ["O", 0.397, 0.2777, 0.7616], ["Al", 0.1577, 0.9052, 0.7422], ["Al", 0.4883, 0.1888, 0.6808], ["Al", 0.278, 0.279, 0.8432], ["O", 0.1931, 0.3796, 0.6563], ["Al", 0.0295, 0.2209, 0.6783], ["Al", 0.5859, 0.4672, 0.8456], ["Al", 0.4491, 0.635, 0.73], ["O", 0.583, 0.4754, 0.8058], ["O", 0.9487, 0.6688, 0.7066], ["Al", 0.1145, 0.6792, 0.8725], ["O", 0.7272, 0.6366, 0.8537], ["O", 0.549, 0.8028, 0.7067], ["Al", 0.6402, 0.8119, 0.8945], ["O", 0.7756, 0.6489, 0.6566], ["O", 0.8711, 0.1069, 0.712], ["Al", 0.1642, 0.012, 0.6758], ["Al", 0.35, 0.1389, 0.7859], ["Al", 0.3994, 0.4679, 0.8994], ["Ta", 0.7974, 0.4266, 0.8872], ["O", 0.4634, 0.0794, 0.7748], ["O", 0.5696, 0.514, 0.9614], ["O", 0.6574, 0.3568, 0.8546], ["Al", 0.9906, 0.2918, 0.7347], ["O", 0.7997, 0.8339, 0.8144], ["O", 0.3673, 0.0154, 0.9069], ["Al", 0.0393, 0.3817, 0.8477], ["O", 0.3239, 0.6714, 0.9564], ["O", 0.8017, 0.824, 0.7079], ["Al", 0.9454, 0.8885, 0.9357], ["O", 0.133, 0.5587, 0.853], ["O", 0.0641, 0.4581, 0.7558], ["O", 0.9878, 0.766, 0.8142], ["Al", 0.8106, 0.8184, 0.669], ["Al", 0.509, 0.8281, 0.6698], ["O", 0.7585, 0.0819, 0.8239], ["O", 0.5635, 0.0675, 0.8558], ["Al", 0.8675, 0.0074, 0.8272], ["Al", 0.0744, 0.6856, 0.6819], ["O", 0.4032, 0.1843, 0.9611], ["Al", 0.7413, 0.7785, 0.7795], ["O", 0.3379, 0.5086, 0.7026], ["O", 0.8409, 0.1853, 0.9596], ["O", 0.2463, 0.4762, 0.9073], ["O", 0.2154, 0.9701, 0.7086], ["O", 0.6801, 0.3313, 0.9603], ["Al", 0.3405, 0.0144, 0.9465], ["O", 0.3619, 0.2164, 0.8191], ["O", 0.0211, 0.0968, 0.8049], ["O", 0.9779, 0.8443, 0.7508], ["O", 0.9815, 0.9484, 0.6581], ["O", 0.61, 0.9905, 0.7498], ["Al", 0.824, 0.6864, 0.7253], ["Al", 0.0591, 0.1153, 0.8821], ["Al", 0.4181, 0.411, 0.7858], ["O", 0.9031, 0.1556, 0.6523], ["Ta", 0.1509, 0.5369, 0.9322], ["O", 0.482, 0.8523, 0.8076], ["O", 0.6336, 0.3333, 0.6601], ["O", 0.3521, 0.6783, 0.6573], ["O", 0.9265, 0.4125, 0.9159], ["O", 0.1316, 0.3403, 0.9584], ["O", 0.1868, 0.6521, 0.7049], ["O", 0.1416, 0.7537, 0.7603], ["O", 0.2724, 0.3816, 0.8063], ["Al", 0.7141, 0.4599, 0.7853], ["O", 0.9727, 0.1565, 0.9077], ["O", 0.1068, 0.2661, 0.8544], ["Al", 0.0276, 0.0356, 0.7682], ["O", 0.5375, 0.64, 0.9102], ["O", 0.7844, 0.8258, 0.9151], ["O", 0.5615, 0.1573, 0.7129], ["O", 0.3525, 0.6957, 0.7519], ["O", 0.0564, 0.3629, 0.7005], ["Al", 0.324, 0.3604, 0.681], ["O", 0.7193, 0.2965, 0.7993], ["Al", 0.6324, 0.4894, 0.6737], ["O", 0.4134, 0.3389, 0.9166], ["Al", 0.9138, 0.3852, 0.7822], ["O", 0.7725, 0.644, 0.766], ["O", 0.4678, 0.5129, 0.7524], ["O", 0.0758, 0.9703, 0.9091], ["Al", 0.1752, 0.6294, 0.7432], ["O", 0.0547, 0.5441, 0.6582], ["O", 0.1308, 0.845, 0.864], ["Al", 0.7849, 0.2838, 0.9392], ["O", 0.0022, 0.3445, 0.8087], ["O", 0.6581, 0.5464, 0.7108], ["O", 0.6502, 0.3708, 0.7512], ["O", 0.1638, 0.1789, 0.6854], ["O", 0.0726, 0.2154, 0.7565], ["O", 0.8404, 0.953, 0.7616], ["Al", 0.5418, 0.3584, 0.9406], ["O", 0.8996, 0.5345, 0.7854], ["Al", 0.5172, 0.3995, 0.7334], ["Al", 0.7099, 0.2233, 0.8361], ["Ta", 0.9128, 0.7751, 0.8492], ["O", 0.6449, 0.8551, 0.8588], ["O", 0.035, 0.5269, 0.964], ["O", 0.1765, 0.8974, 0.9607], ["Ta", 0.7328, 0.9402, 0.7275], ["O", 0.4655, 0.9652, 0.9606], ["O", 0.4447, 0.3125, 0.6994], ["O", 0.1662, 0.6818, 0.9091], ["O", 0.8279, 0.2553, 0.7529], ["O", 0.1417, 0.8361, 0.6584], ["Al", 0.1018, 0.2766, 0.7941], ["O", 0.6672, 0.8331, 0.6548], ["O", 0.9256, 0.6143, 0.8732], ["Ta", 0.6223, 0.1791, 0.7512], ["O", 0.478, 0.4688, 0.6561], ["O", 0.6731, 0.2117, 0.9083], ["O", 0.3369, 0.1227, 0.6571], ["Al", 0.1985, 0.5257, 0.6803], ["O", 0.549, 0.9004, 0.91], ["O", 0.5106, 0.9837, 0.6594], ["O", 0.6018, 0.7664, 0.759], ["O", 0.9828, 0.0289, 0.9606], ["O", 0.1859, 0.026, 0.7712], ["O", 0.6136, 0.7942, 0.9614], ["Al", 0.2165, 0.9945, 0.8869], ["Al", 0.4848, 0.8261, 0.9453], ["Al", 0.49, 0.8355, 0.7714], ["O", 0.9421, 0.9637, 0.8584], ["Al", 0.5409, 0.0505, 0.8948], ["Al", 0.6664, 0.6793, 0.941], ["O", 0.2272, 0.1425, 0.8706]]}, "structure_after_r2scan": {"lattice_angstrom": [[9.567, 5.524, 0.0], [-9.567, 5.524, 0.0], [0.0, 0.0, 45.465]], "sites_fractional": [["Ga", 0.0059, 0.5021, 0.6189], ["Ga", 0.1638, 0.8296, 0.6181], ["Ga", 0.9944, 0.9939, 0.6173], ["Ga", 0.1663, 0.3357, 0.6162], ["Ga", 0.3322, 0.6648, 0.6165], ["Ga", 0.3351, 0.1599, 0.6167], ["Ga", 0.4931, 0.4946, 0.6157], ["Ga", 0.6653, 0.8311, 0.6135], ["Ga", 0.4993, 0.9952, 0.6191], ["Ga", 0.6637, 0.328, 0.6186], ["Ga", 0.8267, 0.6602, 0.6159], ["Ga", 0.8388, 0.1644, 0.6172], ["N", 0.1677, 0.6677, 0.6028], ["N", 0.3328, 0.9936, 0.603], ["N", 0.1657, 0.1633, 0.605], ["N", 0.332, 0.4995, 0.6017], ["N", 0.4987, 0.8315, 0.6024], ["N", 0.4988, 0.3283, 0.6028], ["N", 0.6612, 0.6606, 0.6018], ["N", 0.8332, 0.9959, 0.6014], ["N", 0.668, 0.1641, 0.605], ["N", 0.8327, 0.4949, 0.605], ["N", 0.9956, 0.8272, 0.6028], ["N", 0.0012, 0.3365, 0.6026], ["Ga", 0.1668, 0.6672, 0.5603], ["Ga", 0.3333, 0.9984, 0.5603], ["Ga", 0.1665, 0.1662, 0.5607], ["Ga", 0.3333, 0.5005, 0.5595], ["Ga", 0.4992, 0.8334, 0.5598], ["Ga", 0.5, 0.3325, 0.56], ["Ga", 0.6659, 0.6658, 0.5593], ["Ga", 0.834, 1.0, 0.5593], ["Ga", 0.6667, 0.1662, 0.5611], ["Ga", 0.8337, 0.4989, 0.5608], ["Ga", 0.9998, 0.8326, 0.5601], ["Ga", 0.0002, 0.3345, 0.5601], ["N", 0.0, 0.5, 0.5459], ["N", 0.1667, 0.8333, 0.5459], ["N", 0.0, 0.0, 0.5459], ["N", 0.1667, 0.3333, 0.5459], ["N", 0.3333, 0.6667, 0.5459], ["N", 0.3333, 0.1667, 0.5459], ["N", 0.5, 0.5, 0.5459], ["N", 0.6667, 0.8333, 0.5459], ["N", 0.5, 0.0, 0.5459], ["N", 0.6667, 0.3333, 0.5459], ["N", 0.8333, 0.6667, 0.5459], ["N", 0.8333, 0.1667, 0.5459], ["Ga", 0.0, 0.5, 0.5029], ["Ga", 0.1667, 0.8333, 0.5029], ["Ga", 0.0, 0.0, 0.5029], ["Ga", 0.1667, 0.3333, 0.5029], ["Ga", 0.3333, 0.6667, 0.5029], ["Ga", 0.3333, 0.1667, 0.5029], ["Ga", 0.5, 0.5, 0.5029], ["Ga", 0.6667, 0.8333, 0.5029], ["Ga", 0.5, 0.0, 0.5029], ["Ga", 0.6667, 0.3333, 0.5029], ["Ga", 0.8333, 0.6667, 0.5029], ["Ga", 0.8333, 0.1667, 0.5029], ["N", 0.1667, 0.6667, 0.4888], ["N", 0.3333, 1.0, 0.4888], ["N", 0.1667, 0.1667, 0.4888], ["N", 0.3333, 0.5, 0.4888], ["N", 0.5, 0.8333, 0.4888], ["N", 0.5, 0.3333, 0.4888], ["N", 0.6667, 0.6667, 0.4888], ["N", 0.8333, 1.0, 0.4888], ["N", 0.6667, 0.1667, 0.4888], ["N", 0.8333, 0.5, 0.4888], ["N", 0.0, 0.8333, 0.4888], ["N", 1.0, 0.3333, 0.4888], ["Ga", 0.1667, 0.6667, 0.4457], ["Ga", 0.3333, 1.0, 0.4457], ["Ga", 0.1667, 0.1667, 0.4457], ["Ga", 0.3333, 0.5, 0.4457], ["Ga", 0.5, 0.8333, 0.4457], ["Ga", 0.5, 0.3333, 0.4457], ["Ga", 0.6667, 0.6667, 0.4457], ["Ga", 0.8333, 1.0, 0.4457], ["Ga", 0.6667, 0.1667, 0.4457], ["Ga", 0.8333, 0.5, 0.4457], ["Ga", 0.0, 0.8333, 0.4457], ["Ga", 1.0, 0.3333, 0.4457], ["N", 0.0, 0.5, 0.4317], ["N", 0.1667, 0.8333, 0.4317], ["N", 0.0, 0.0, 0.4317], ["N", 0.1667, 0.3333, 0.4317], ["N", 0.3333, 0.6667, 0.4317], ["N", 0.3333, 0.1667, 0.4317], ["N", 0.5, 0.5, 0.4317], ["N", 0.6667, 0.8333, 0.4317], ["N", 0.5, 0.0, 0.4317], ["N", 0.6667, 0.3333, 0.4317], ["N", 0.8333, 0.6667, 0.4317], ["N", 0.8333, 0.1667, 0.4317], ["Ga", 0.0, 0.5, 0.3886], ["Ga", 0.1667, 0.8333, 0.3886], ["Ga", 0.0, 0.0, 0.3886], ["Ga", 0.1667, 0.3333, 0.3886], ["Ga", 0.3333, 0.6667, 0.3886], ["Ga", 0.3333, 0.1667, 0.3886], ["Ga", 0.5, 0.5, 0.3886], ["Ga", 0.6667, 0.8333, 0.3886], ["Ga", 0.5, 0.0, 0.3886], ["Ga", 0.6667, 0.3333, 0.3886], ["Ga", 0.8333, 0.6667, 0.3886], ["Ga", 0.8333, 0.1667, 0.3886], ["N", 0.1667, 0.6667, 0.3745], ["N", 0.3333, 1.0, 0.3745], ["N", 0.1667, 0.1667, 0.3745], ["N", 0.3333, 0.5, 0.3745], ["N", 0.5, 0.8333, 0.3745], ["N", 0.5, 0.3333, 0.3745], ["N", 0.6667, 0.6667, 0.3745], ["N", 0.8333, 1.0, 0.3745], ["N", 0.6667, 0.1667, 0.3745], ["N", 0.8333, 0.5, 0.3745], ["N", 0.0, 0.8333, 0.3745], ["N", 1.0, 0.3333, 0.3745], ["H", 0.3333, 1.0, 0.3521], ["H", 0.1667, 0.1667, 0.3521], ["H", 0.3333, 0.5, 0.3521], ["H", 0.5, 0.8333, 0.3521], ["H", 0.6667, 0.6667, 0.3521], ["H", 0.6667, 0.1667, 0.3521], ["H", 0.8333, 0.5, 0.3521], ["H", 0.0, 0.8333, 0.3521], ["H", 1.0, 0.3333, 0.3521], ["Ga", 0.0025, 0.505, 0.0023], ["Ga", 0.1677, 0.8412, 0.9991], ["Ga", 0.0013, 0.004, 0.0004], ["Ga", 0.1646, 0.3373, 0.9983], ["Ga", 0.3288, 0.6667, 0.9995], ["Ga", 0.3413, 0.1722, 0.9998], ["Ga", 0.5083, 0.5046, 0.9999], ["Ga", 0.6637, 0.8326, 0.0012], ["Ga", 0.4975, 0.0003, 0.0018], ["Ga", 0.6693, 0.3367, 0.0006], ["Ga", 0.8364, 0.6758, 0.9983], ["Ga", 0.8337, 0.1703, 0.0011], ["N", 0.17, 0.6754, 0.0145], ["N", 0.335, 0.0046, 0.0152], ["N", 0.1713, 0.1724, 0.0126], ["N", 0.3358, 0.5022, 0.012], ["N", 0.4967, 0.8324, 0.0144], ["N", 0.5042, 0.3382, 0.0148], ["N", 0.6703, 0.6712, 0.0149], ["N", 0.8313, 0.0016, 0.0139], ["N", 0.6661, 0.1672, 0.0142], ["N", 0.8346, 0.5075, 0.0135], ["N", 0.0011, 0.8383, 0.0141], ["N", 0.9998, 0.3352, 0.0153], ["Ga", 0.1679, 0.6689, 0.0571], ["Ga", 0.333, 0.0004, 0.0574], ["Ga", 0.1679, 0.1679, 0.0563], ["Ga", 0.3336, 0.5001, 0.0562], ["Ga", 0.4992, 0.8329, 0.0572], ["Ga", 0.5003, 0.3338, 0.0572], ["Ga", 0.6677, 0.667, 0.0572], ["Ga", 0.8329, 0.0, 0.0571], ["Ga", 0.6665, 0.1667, 0.0573], ["Ga", 0.8333, 0.5018, 0.0567], ["Ga", 0.0, 0.8335, 0.0568], ["Ga", 0.0003, 0.3334, 0.0575], ["N", 0.0, 0.5, 0.0712], ["N", 0.1667, 0.8333, 0.0712], ["N", 0.0, 0.0, 0.0712], ["N", 0.1667, 0.3333, 0.0712], ["N", 0.3333, 0.6667, 0.0712], ["N", 0.3333, 0.1667, 0.0712], ["N", 0.5, 0.5, 0.0712], ["N", 0.6667, 0.8333, 0.0712], ["N", 0.5, 0.0, 0.0712], ["N", 0.6667, 0.3333, 0.0712], ["N", 0.8333, 0.6667, 0.0712], ["N", 0.8333, 0.1667, 0.0712], ["Ga", 0.0, 0.5, 0.1142], ["Ga", 0.1667, 0.8333, 0.1142], ["Ga", 0.0, 0.0, 0.1142], ["Ga", 0.1667, 0.3333, 0.1142], ["Ga", 0.3333, 0.6667, 0.1142], ["Ga", 0.3333, 0.1667, 0.1142], ["Ga", 0.5, 0.5, 0.1142], ["Ga", 0.6667, 0.8333, 0.1142], ["Ga", 0.5, 0.0, 0.1142], ["Ga", 0.6667, 0.3333, 0.1142], ["Ga", 0.8333, 0.6667, 0.1142], ["Ga", 0.8333, 0.1667, 0.1142], ["N", 0.1667, 0.6667, 0.1283], ["N", 0.3333, 1.0, 0.1283], ["N", 0.1667, 0.1667, 0.1283], ["N", 0.3333, 0.5, 0.1283], ["N", 0.5, 0.8333, 0.1283], ["N", 0.5, 0.3333, 0.1283], ["N", 0.6667, 0.6667, 0.1283], ["N", 0.8333, 1.0, 0.1283], ["N", 0.6667, 0.1667, 0.1283], ["N", 0.8333, 0.5, 0.1283], ["N", 0.0, 0.8333, 0.1283], ["N", 1.0, 0.3333, 0.1283], ["Ga", 0.1667, 0.6667, 0.1714], ["Ga", 0.3333, 1.0, 0.1714], ["Ga", 0.1667, 0.1667, 0.1714], ["Ga", 0.3333, 0.5, 0.1714], ["Ga", 0.5, 0.8333, 0.1714], ["Ga", 0.5, 0.3333, 0.1714], ["Ga", 0.6667, 0.6667, 0.1714], ["Ga", 0.8333, 1.0, 0.1714], ["Ga", 0.6667, 0.1667, 0.1714], ["Ga", 0.8333, 0.5, 0.1714], ["Ga", 0.0, 0.8333, 0.1714], ["Ga", 1.0, 0.3333, 0.1714], ["N", 0.0, 0.5, 0.1855], ["N", 0.1667, 0.8333, 0.1855], ["N", 0.0, 0.0, 0.1855], ["N", 0.1667, 0.3333, 0.1855], ["N", 0.3333, 0.6667, 0.1855], ["N", 0.3333, 0.1667, 0.1855], ["N", 0.5, 0.5, 0.1855], ["N", 0.6667, 0.8333, 0.1855], ["N", 0.5, 0.0, 0.1855], ["N", 0.6667, 0.3333, 0.1855], ["N", 0.8333, 0.6667, 0.1855], ["N", 0.8333, 0.1667, 0.1855], ["Ga", 0.0, 0.5, 0.2285], ["Ga", 0.1667, 0.8333, 0.2285], ["Ga", 0.0, 0.0, 0.2285], ["Ga", 0.1667, 0.3333, 0.2285], ["Ga", 0.3333, 0.6667, 0.2285], ["Ga", 0.3333, 0.1667, 0.2285], ["Ga", 0.5, 0.5, 0.2285], ["Ga", 0.6667, 0.8333, 0.2285], ["Ga", 0.5, 0.0, 0.2285], ["Ga", 0.6667, 0.3333, 0.2285], ["Ga", 0.8333, 0.6667, 0.2285], ["Ga", 0.8333, 0.1667, 0.2285], ["N", 0.1667, 0.6667, 0.2426], ["N", 0.3333, 1.0, 0.2426], ["N", 0.1667, 0.1667, 0.2426], ["N", 0.3333, 0.5, 0.2426], ["N", 0.5, 0.8333, 0.2426], ["N", 0.5, 0.3333, 0.2426], ["N", 0.6667, 0.6667, 0.2426], ["N", 0.8333, 1.0, 0.2426], ["N", 0.6667, 0.1667, 0.2426], ["N", 0.8333, 0.5, 0.2426], ["N", 0.0, 0.8333, 0.2426], ["N", 1.0, 0.3333, 0.2426], ["H", 0.3333, 1.0, 0.265], ["H", 0.1667, 0.1667, 0.265], ["H", 0.3333, 0.5, 0.265], ["H", 0.5, 0.8333, 0.265], ["H", 0.6667, 0.6667, 0.265], ["H", 0.6667, 0.1667, 0.265], ["H", 0.8333, 0.5, 0.265], ["H", 0.0, 0.8333, 0.265], ["H", 1.0, 0.3333, 0.265], ["O", 0.6915, 0.4567, 0.9127], ["O", 0.8597, 0.3124, 0.8584], ["O", 0.423, 0.4276, 0.8603], ["O", 0.8384, 0.7283, 0.9587], ["Al", 0.9742, 0.7066, 0.7773], ["Al", 0.5866, 0.931, 0.836], ["Al", 0.9928, 0.177, 0.9441], ["O", 0.3984, 0.2711, 0.7617], ["Al", 0.1581, 0.9014, 0.7425], ["Al", 0.4862, 0.1848, 0.6811], ["Al", 0.2774, 0.2722, 0.8431], ["O", 0.1906, 0.375, 0.6563], ["Al", 0.0263, 0.2159, 0.6783], ["Al", 0.5846, 0.46, 0.8453], ["Al", 0.447, 0.6279, 0.73], ["O", 0.5842, 0.4709, 0.8055], ["O", 0.9486, 0.6661, 0.7066], ["Al", 0.1133, 0.6707, 0.8722], ["O", 0.7268, 0.6282, 0.8538], ["O", 0.5463, 0.7952, 0.7068], ["Al", 0.6356, 0.8036, 0.8944], ["O", 0.773, 0.6445, 0.6565], ["O", 0.8711, 0.1002, 0.712], ["Al", 0.1635, 0.0083, 0.676], ["Al", 0.3517, 0.1336, 0.7863], ["Al", 0.3982, 0.4607, 0.8992], ["Ta", 0.7954, 0.4194, 0.8867], ["O", 0.4657, 0.0746, 0.7756], ["O", 0.5688, 0.5092, 0.9614], ["O", 0.6561, 0.3492, 0.8542], ["Al", 0.9896, 0.2843, 0.7348], ["O", 0.7944, 0.8253, 0.8141], ["O", 0.3663, 0.0096, 0.9069], ["Al", 0.0373, 0.3728, 0.8476], ["O", 0.3228, 0.6666, 0.9565], ["O", 0.799, 0.8171, 0.7079], ["Al", 0.9418, 0.8832, 0.9353], ["O", 0.1306, 0.5498, 0.8526], ["O", 0.063, 0.4511, 0.7558], ["O", 0.9839, 0.7574, 0.8142], ["Al", 0.8092, 0.8141, 0.6691], ["Al", 0.5071, 0.8228, 0.6701], ["O", 0.7551, 0.0721, 0.8239], ["O", 0.5618, 0.0595, 0.8558], ["Al", 0.8652, 0.999, 0.8267], ["Al", 0.0744, 0.6821, 0.682], ["O", 0.4036, 0.1804, 0.9611], ["Al", 0.7396, 0.7713, 0.7791], ["O", 0.3356, 0.5031, 0.7026], ["O", 0.8413, 0.1814, 0.9595], ["O", 0.2454, 0.4691, 0.9074], ["O", 0.2148, 0.967, 0.7089], ["O", 0.6802, 0.3268, 0.9602], ["Al", 0.3411, 0.0106, 0.9465], ["O", 0.3654, 0.2148, 0.8191], ["O", 0.0192, 0.0881, 0.8047], ["O", 0.979, 0.8436, 0.7512], ["O", 0.9793, 0.9457, 0.6581], ["O", 0.6067, 0.9829, 0.7495], ["Al", 0.8214, 0.6796, 0.7249], ["Al", 0.0578, 0.107, 0.8815], ["Al", 0.4174, 0.4043, 0.7859], ["O", 0.8961, 0.1558, 0.6532], ["Ta", 0.1497, 0.5299, 0.932], ["O", 0.4789, 0.8444, 0.8074], ["O", 0.6309, 0.3287, 0.6601], ["O", 0.3508, 0.6738, 0.6573], ["O", 0.9255, 0.4055, 0.9154], ["O", 0.1305, 0.335, 0.9584], ["O", 0.185, 0.6468, 0.705], ["O", 0.1382, 0.7469, 0.7599], ["O", 0.2706, 0.3739, 0.8061], ["Al", 0.7137, 0.4525, 0.7852], ["O", 0.9743, 0.1497, 0.9076], ["O", 0.1064, 0.2589, 0.8543], ["Al", 0.0264, 0.0275, 0.7681], ["O", 0.5353, 0.6328, 0.9103], ["O", 0.7811, 0.8203, 0.9149], ["O", 0.5585, 0.1515, 0.7131], ["O", 0.3502, 0.6885, 0.7519], ["O", 0.0547, 0.3576, 0.7007], ["Al", 0.3218, 0.3556, 0.6811], ["O", 0.7197, 0.2903, 0.7993], ["Al", 0.63, 0.4844, 0.6736], ["O", 0.4128, 0.3324, 0.9164], ["Al", 0.9129, 0.378, 0.7822], ["O", 0.7737, 0.6391, 0.7653], ["O", 0.4657, 0.5056, 0.7524], ["O", 0.0718, 0.9593, 0.9085], ["Al", 0.1731, 0.6228, 0.7434], ["O", 0.0544, 0.5414, 0.6583], ["O", 0.1323, 0.837, 0.8637], ["Al", 0.7843, 0.2791, 0.939], ["O", 0.9999, 0.3351, 0.8087], ["O", 0.6563, 0.5398, 0.7107], ["O", 0.6509, 0.3658, 0.7509], ["O", 0.162, 0.1745, 0.6851], ["O", 0.0711, 0.2074, 0.7564], ["O", 0.8374, 0.9474, 0.7617], ["Al", 0.5417, 0.3539, 0.9405], ["O", 0.8988, 0.5276, 0.7851], ["Al", 0.516, 0.3928, 0.7336], ["Al", 0.7084, 0.2143, 0.8359], ["Ta", 0.9122, 0.768, 0.8493], ["O", 0.638, 0.8433, 0.8588], ["O", 0.0325, 0.52, 0.9636], ["O", 0.1779, 0.8927, 0.9606], ["Ta", 0.7312, 0.9345, 0.7274], ["O", 0.4657, 0.9614, 0.9607], ["O", 0.4426, 0.3077, 0.6995], ["O", 0.1663, 0.6745, 0.9087], ["O", 0.8266, 0.2472, 0.753], ["O", 0.1401, 0.8327, 0.6585], ["Al", 0.1001, 0.2681, 0.794], ["O", 0.6666, 0.8303, 0.655], ["O", 0.926, 0.6072, 0.873], ["Ta", 0.6215, 0.1732, 0.7513], ["O", 0.4756, 0.4632, 0.656], ["O", 0.6719, 0.2036, 0.9084], ["O", 0.3359, 0.1191, 0.6571], ["Al", 0.1967, 0.5206, 0.6805], ["O", 0.5457, 0.8933, 0.91], ["O", 0.508, 0.9777, 0.6593], ["O", 0.6003, 0.7595, 0.7586], ["O", 0.9833, 0.0245, 0.9603], ["O", 0.1877, 0.0216, 0.7716], ["O", 0.6115, 0.7893, 0.9615], ["Al", 0.2146, 0.9858, 0.8868], ["Al", 0.4828, 0.8212, 0.9454], ["Al", 0.4882, 0.8277, 0.7712], ["O", 0.9388, 0.9563, 0.8581], ["Al", 0.5391, 0.0436, 0.8947], ["Al", 0.6643, 0.6746, 0.9412], ["O", 0.2251, 0.1325, 0.87]]}, "definitions": "The barrier for holes is the channel's valence edge less the insulator's, and that for electrons is the insulator's conduction edge less the channel's. By our own rule, the glass's valence edge passes over one filled level for every 20 anions, which in oxides usually puts it 0.2 to 0.7 eV under the highest, and with nitrogen can put it further. Its conduction edge passes over up to as many empty levels that are spread over fewer than ten atoms.", "run_times": ["r²SCAN and HSE06 on the channel's crystal (4 atoms): 11 s on 16 vCPUs (Intel Xeon).", "melt, quench and vibrations of the glass with PET-MAD, 6 runs (120 atoms): 1,662 to 2,682 s each on 4 vCPUs (AMD EPYC).", "r²SCAN relaxation of the glass in the DFT code, 6 runs (120 atoms): 97 to 299 s each on 16 vCPUs (AMD EPYC, Intel Xeon).", "levels of the glass in the DFT code, once with HSE06 and twice with dielectric-dependent PBE0, 6 runs (120 atoms): 149 to 371 s each on 16 vCPUs (AMD EPYC, Intel Xeon).", "melt and quench of the insulator on the channel with PET-MAD, 10 runs (302 atoms): 1,329 to 1,986 s each on 16 vCPUs (AMD EPYC).", "r²SCAN relaxation of the stack in the DFT code, 10 runs (392 atoms): 284 to 686 s each on 16 vCPUs (AMD EPYC, Intel Xeon)."]}